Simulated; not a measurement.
{"formula": "Sr2Fe2Si2C", "space_group": "C2/m", "property": "plasma frequency and Fermi velocity", "method": {"name": "r²SCAN", "program": "The DFT code and BoltzTraP2 26.3.1", "known_error": "In our tests on 28 metals, its plasma frequencies missed the measured ones by 13% in the median and were mostly too high, most of all in the magnets Fe and FeSn, at 1.7 and 2.6 times the measured."}, "notes": ["BoltzTraP2 interpolated the bands from 457 irreducible k-points. The sums over the Fermi surface are at 300 K, without spin–orbit coupling. The plasma frequency is Drude's, unscreened. All electrons are taken to have one mean free path λ, which isn't calculated. Correlations that make electrons heavier are left out.", "These are the figures of the magnetic order that is given, and can change much with that order.", "The remaining notes are on the crystal's structure and ground state.", "r²SCAN puts the magnetic metals Cr, Fe and Co too low in energy beside many of their compounds, so one that has been made can seem unstable, most of all where that element is among its competing phases.", "r²SCAN can give a metal moments that are too large, or that the real one lacks, and can choose the wrong order."], "values": {"plasma_frequency_eV": 2.57, "rms_fermi_velocity_1e5_m_per_s": 2.98, "resistivity_times_mean_free_path_1e-16_ohm_m2": 24.3, "lowest_plasma_frequency_eV": 1.47, "highest_plasma_frequency_eV": 3.42, "resistivity_times_mean_free_path_along_best_axis_1e-16_ohm_m2": 14.5, "resistivity_times_mean_free_path_along_worst_axis_1e-16_ohm_m2": 62.1}, "structure": {"cell": {"a": 11.116, "b": 4.065, "c": 7.305, "beta": 127.08}, "sites": [["Sr", "4i", 0.4416, 0, 0.6931], ["Fe", "4i", 0.1855, 0, 0.0775], ["Si", "4i", 0.2001, 0, 0.7766], ["C", "2a", 0, 0, 0]], "relaxed_in": "r²SCAN", "starting_structure": "a calculated one, made by putting other elements into a structure from the Materials Project or the Crystallography Open Database and relaxing it with the learned potential PET-OMat"}, "ground_state": {"method": "r²SCAN", "program": "dft", "energy_above_hull_meV_per_atom": 106, "magnetic_order": "antiferromagnetic"}, "notes_on_the_results": {"notes": ["The plasma frequency is 3.42 eV along b, 2.44 at 15° from a and 1.47 at 15° from the normal to the ab plane, with a root mean square of 2.57. On their own k-mesh, these sums have 0.53 states per eV and atom at the Fermi level.", "The resistivity times λ is 14.5 × 10⁻¹⁶ Ω m² along b, 26.0 at 12° from a and 62.1 at 12° from the normal to the ab plane, with a harmonic mean of 24.3."]}, "run_times": {"this_property": ["r²SCAN single point with band energies, 3 runs (7 atoms, 672 k-points, spin-polarised): from 34 s (bands at 163 k-points) to 42 s (bands at 320 k-points) on 16 vCPUs (AMD EPYC), summing to 1.9 min.", "BoltzTraP2, band interpolation and Boltzmann transport, 2 runs (7 atoms, 8 bands): 4 s (163 irreducible k-points) and 4 s (457 irreducible k-points) on 4 vCPUs (Intel Xeon).", "Together these used 30 vCPU-minutes."]}}